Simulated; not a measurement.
{"what": "The passage of one Bi atom through monolayer 1T-ZrS₂ with no defect.", "series": ["Metals through monolayer 1T-ZrS₂ with no defect (the metal changes)", "Bi through openings in monolayer 1T-ZrS₂ (the opening changes)", "Bi through sheets with no defect (the sheet changes)"], "method": "Plane-wave PAW DFT in our DFT code, with a smooth cutoff about 330 eV, Gaussian smearing of 0.01 eV, a dipole correction and a search for lower electronic states at each minimum and top. Structures, and every value that names no other method, are from r²SCAN+rVV10 on Γ alone, at its own lattice constant. The values of HSE06+rVV10, rev-vdW-DF2, RPBE are single points at those structures, and not their own minima or saddles. HSE06's rVV10 has our DFT code's own fitted damping. RPBE has no dispersion. Each value under energies includes the change that r²SCAN+rVV10 gave on a Γ-centred 3×3 k-mesh. The periodic cell is neutral, with one guest, and the sheet free-standing, with no substrate, metal film or field. Energies are static, with no zero-point or thermal terms, and with collinear spin and no spin–orbit coupling.", "search": "The learned potential PET-MAD-S 1.6 proposed the structures: it dropped the atom on up to ten spots of each face (or of one, where they're alike) and put it at 16 random places in the sheet, all within 2.4 Å of the cell's middle, and relaxed 6 ways through, of which 1 had its minima relaxed in DFT. The minima and tops given here were then relaxed in r²SCAN+rVV10, with every atom free and the cell fixed, the tops by a climbing elastic band. The atom was also dropped on any of the usual sites that those lacked in r²SCAN+rVV10 itself. The path is the lowest over all those hops, which may be joined through copies by symmetry. Hops that looked far lower than the highest weren't climbed. No path was tried on which the atom stays behind in place of one of the sheet's, so a lower route may exist. The landings and the path were chosen on the coarser k-mesh. In choosing the deepest minimum, one more within 0.15 eV of the lowest was also compared on the finer one.", "lab_check": "The barriers are unchecked, as we found no measured one for a metal's passage through a known opening. Against related measurements, mostly on supported sheets or bulk crystals, r²SCAN+rVV10 missed two of our marks. Taking a top under the free atom's energy plus 0.3 eV as passable, it gave 4 of 5 reported outcomes (3 of them inferred with DFT's help), but not the only one that was blocked, Au at bilayer silica. For K on graphene it gave a binding 46% (0.46 eV) stronger, and a height just over 7% lower, than those on graphite, against marks of 25% and 7%. It met our marks on 6 bond lengths in graphene's holes (1.2% off on average; 4 are EXAFS fits of N-doped carbon powders) and on adatoms' sites and magnetism (5 of 6 right, but not Co's site).", "known_errors": "The search can miss a lower path or minimum. A second one, with other random starts and twice the effort, moved 5 of 58 random cases' barriers by over 0.1 eV: one down by 0.4 eV (53%), and four up by 8 to 14%. Another learned potential led DFT to a barrier over 0.1 eV lower in 2 of 27 (by 4 to 5%), and to such a deeper minimum in 1 of 28 (by 7% of its binding). Cells about twice as large moved 10 barriers by 0.05 eV on average (1.5% of their mean, but 45% of the smallest), and their binding energies by up to 7%, though the cases that depend most on the k-mesh weren't among them. In 4 cases VASP, on the same structures, differed by up to 0.02 eV in the barrier (at most 8%) and up to 0.13 eV in the binding energy (29% of that one).", "definitions": "A minimum counts if the guest has pulled none of the sheet's atoms from its place, or else only where no other was found. A landing is the lowest such one that an atom dropped from that side relaxed into, which can lie within the sheet, or at which the proposed paths stopped at over 1.9 Å from the middle on that side, if the way from there has the same top. A barrier is the path's top over that landing, so it leaves out the energy to get away again afterwards. The binding energy is the free atom's and the empty sheet's, less that of the deepest minimum that counts, which needn't lie on the path. A height is over the sheet's middle plane, as that lies about the atom. The solid metal is rhombohedral Bi.", "doubts": ["Some of these results are doubtful; see the notes after them."], "empty_sheet": {"cell": "Zr16S32", "unstrained_lattice_constant_A": 3.678, "faces_are_alike": true, "widest_straight_channel_radius_to_the_nuclei_A": 1.21, "cell_moment_muB": {"r²SCAN+rVV10": 0.0, "HSE06+rVV10": 0.0, "rev-vdW-DF2": 0.0, "RPBE": 0.0}, "highest_filled_and_lowest_empty_level_from_the_upper_vacuum_eV": {"r²SCAN+rVV10": [-6.78, -5.27], "HSE06+rVV10": [-7.12, -5.12]}}, "free_atom_moment_muB": {"r²SCAN+rVV10": 3.0, "HSE06+rVV10": 3.0, "rev-vdW-DF2": 3.0, "RPBE": 3.0}, "energies": {"barrier_from_above_eV": {"r²SCAN+rVV10": 3.55, "HSE06+rVV10": 3.52, "rev-vdW-DF2": 3.27, "RPBE": 3.09}, "binding_energy_eV": {"r²SCAN+rVV10": 0.51, "HSE06+rVV10": 0.51, "rev-vdW-DF2": 0.76, "RPBE": 0.25}, "top_over_the_free_atom_eV": {"r²SCAN+rVV10": 3.11, "HSE06+rVV10": 2.95, "rev-vdW-DF2": 2.24, "RPBE": 2.8}, "top_over_the_deepest_minimum_eV": {"r²SCAN+rVV10": 3.62, "HSE06+rVV10": 3.46, "rev-vdW-DF2": 3.0, "RPBE": 3.05}, "deepest_minimum_over_the_solid_metal_eV": {"r²SCAN+rVV10": 2.04}, "top_over_the_solid_metal_eV": {"r²SCAN+rVV10": 5.65}}, "agreement": {"barrier_from_above": "The 4 functionals span 0.46 eV (13% of r²SCAN+rVV10's value), and agree on the sign.", "binding_energy": "The 4 functionals span 0.51 eV (100% of r²SCAN+rVV10's value), and agree on the sign.", "top_over_the_free_atom": "The 4 functionals span 0.87 eV (28% of r²SCAN+rVV10's value), and agree on the sign."}, "rates": {"about": "log₁₀ of the passages a second of an atom at the upper landing, by Arrhenius's law with an assumed, and not calculated, attempt frequency of 10¹³ per second. It leaves out getting away on the far side, and the atom's leaving by easier ways.", "at_100_C": {"r²SCAN+rVV10": -34.9, "HSE06+rVV10": -34.5, "rev-vdW-DF2": -31.2, "RPBE": -28.7, "spread_in_decades": 6.2}, "at_400_C": {"r²SCAN+rVV10": -13.6, "HSE06+rVV10": -13.4, "rev-vdW-DF2": -11.5, "RPBE": -10.1, "spread_in_decades": 3.4}}, "landing_from_above": {"height_A": 3.1, "nearest_neighbours_A": {"S": [2.56, 2.56], "Zr": [3.09]}, "guest_hirshfeld_moment_muB": 0.0, "guest_bader_charge_e": 0.75, "largest_move_of_a_sheet_atom_A": 0.22, "cell_moment_muB": {"r²SCAN+rVV10": 1.0, "HSE06+rVV10": 1.0, "rev-vdW-DF2": 1.0, "RPBE": 1.0}, "about_the_moments": "On the finer k-mesh r²SCAN+rVV10 gives the cell 0.48 μB, so these moments, and the splitting of any levels, come partly from the coarser one.", "highest_filled_and_lowest_empty_level_from_the_upper_vacuum_eV": {"r²SCAN+rVV10": [-4.77, -4.68], "HSE06+rVV10": [-4.8, -4.53]}}, "deepest_minimum": {"height_A": 3.96, "nearest_neighbours_A": {"S": [2.53]}, "guest_hirshfeld_moment_muB": 1.8, "guest_bader_charge_e": 0.57, "largest_move_of_a_sheet_atom_A": 0.18, "cell_moment_muB": {"r²SCAN+rVV10": 3.0, "HSE06+rVV10": 3.0, "rev-vdW-DF2": 3.0, "RPBE": 3.0}, "about_the_moments": "On the finer k-mesh r²SCAN+rVV10 gives the cell 2.78 μB, so these moments, and the splitting of any levels, come partly from the coarser one.", "highest_filled_and_lowest_empty_level_from_the_upper_vacuum_eV": {"r²SCAN+rVV10": [-4.8, -4.65], "HSE06+rVV10": [-4.8, -4.48]}}, "top_of_the_path": {"height_A": 1.01, "nearest_neighbours_A": {"S": [2.63], "Zr": [2.9, 2.94, 3.32]}, "guest_hirshfeld_moment_muB": 0.04, "guest_bader_charge_e": 0.51, "sheet_bonds_opened": ["S–Zr from 2.57 to 5.31 Å", "S–Zr from 2.57 to 3.79 Å", "S–Zr from 2.57 to 3.90 Å", "S–Zr from 2.57 to 4.21 Å"], "largest_move_of_a_sheet_atom_A": 1.55, "cell_moment_muB": {"r²SCAN+rVV10": 1.0, "HSE06+rVV10": 1.0, "rev-vdW-DF2": 1.0, "RPBE": 1.0}, "about_the_moments": "On the finer k-mesh r²SCAN+rVV10 gives the cell 0.75 μB, so these moments, and the splitting of any levels, come partly from the coarser one.", "highest_filled_and_lowest_empty_level_from_the_upper_vacuum_eV": {"r²SCAN+rVV10": [-5.27, -5.11], "HSE06+rVV10": [-5.31, -4.96]}, "energy_of_bending_the_sheet_alone_eV": 4.6}, "path": {"about": "From above to below, in r²SCAN+rVV10, without the finer mesh. Energies count from the landing from above, and the images' include the smearing's entropy.", "steps": [{"minimum_eV": 0.0, "height_A": 3.1, "nearest_neighbours_A": {"S": [2.56, 2.56], "Zr": [3.09]}}, {"hop": "climbed", "top_eV": 3.17, "images_height_A": [3.1, 2.66, 2.33, 2.25, 2.39, 2.27, 1.01, 0.68, 0.21], "images_eV": [0.0, 0.47, 0.76, 0.75, 0.55, 1.34, 3.17, 3.14, 3.07], "images_cell_moment_muB": [1.0, 1.0, 1.0, 1.0, 1.0, 1.0, 1.0, 1.0, 1.0], "its_dips_relaxed": [{"minimum_eV": 0.55, "height_A": 2.4, "nearest_neighbours_A": {"S": [2.54], "Zr": [3.07, 3.25]}}]}, {"minimum_eV": 3.07, "height_A": 0.21, "nearest_neighbours_A": {"S": [2.75, 2.76, 2.78, 2.79], "Zr": [2.85, 2.85]}}, {"hop": "a copy of another by symmetry", "top_eV": 3.17, "images_height_A": [-0.21, -0.68, -1.01, -2.27, -2.39, -2.25, -2.33, -2.66, -3.1], "images_eV": [3.07, 3.14, 3.17, 1.34, 0.55, 0.75, 0.76, 0.47, 0.0], "images_cell_moment_muB": [1.0, 1.0, 1.0, 1.0, 1.0, 1.0, 1.0, 1.0, 1.0], "its_dips_relaxed": [{"minimum_eV": 0.55, "height_A": -2.4, "nearest_neighbours_A": {"S": [2.54], "Zr": [3.07, 3.25]}}]}, {"minimum_eV": 0.0, "height_A": -3.1, "nearest_neighbours_A": {"S": [2.56, 2.56], "Zr": [3.09]}}]}, "structures": {"about": "Cartesian positions in Å, from r²SCAN+rVV10, of the guest and of 24 of the sheet's atoms about its way.", "cell": [[14.714, 0.0, 0.0], [-7.357, 12.742, 0.0], [0.0, 0.0, 17.0]], "empty": ["Zr -0.92 1.59 0.00", "S 0.92 0.53 1.44", "S -0.92 -0.53 -1.44", "Zr -2.76 4.78 0.00", "S -0.92 3.72 1.44", "S -2.76 2.65 -1.44", "Zr 0.92 -1.59 0.00", "S 2.76 -2.65 1.44", "S 0.92 -3.72 -1.44", "Zr 2.76 1.59 0.00", "S 4.60 0.53 1.44", "S 2.76 -0.53 -1.44", "Zr 0.92 4.78 0.00", "S 2.76 3.72 1.44", "S 0.92 2.65 -1.44", "Zr 4.60 -1.59 0.00", "S -4.60 -2.65 1.44", "Zr -4.60 1.59 0.00", "S -2.76 0.53 1.44", "S -4.60 -0.53 -1.44", "Zr -0.92 -4.78 0.00", "Zr -2.76 -1.59 0.00", "S -0.92 -2.65 1.44", "S -2.76 -3.72 -1.44"], "landing_from_above": ["Bi -0.92 0.92 3.19", "Zr -0.92 1.69 0.20", "S 0.97 0.37 1.54", "S -0.92 -0.44 -1.38", "Zr -2.76 4.80 -0.07", "S -0.92 3.91 1.45", "S -2.71 2.62 -1.39", "Zr 0.89 -1.70 -0.14", "S 2.74 -2.67 1.39", "S 0.90 -3.77 -1.52", "Zr 2.81 1.66 -0.01", "S 4.57 0.53 1.48", "S 2.73 -0.49 -1.41", "Zr 0.92 4.80 -0.07", "S 2.72 3.73 1.47", "S 0.87 2.62 -1.39", "Zr 4.59 -1.59 -0.01", "S -4.58 -2.67 1.39", "Zr -4.65 1.66 -0.01", "S -2.81 0.37 1.54", "S -4.57 -0.49 -1.41", "Zr -0.92 -4.84 0.01", "Zr -2.73 -1.70 -0.14", "S -0.92 -2.67 1.39", "S -2.74 -3.77 -1.52"], "deepest_minimum": ["Bi 0.98 0.64 3.87", "Zr -1.01 1.65 -0.14", "S 0.92 0.53 1.34", "S -0.92 -0.54 -1.47", "Zr -2.77 4.80 0.05", "S -0.90 3.67 1.42", "S -2.82 2.69 -1.49", "Zr 0.92 -1.70 -0.13", "S 2.73 -2.62 1.42", "S 0.92 -3.79 -1.48", "Zr 2.85 1.64 -0.15", "S 4.55 0.54 1.42", "S 2.76 -0.54 -1.48", "Zr 0.92 4.78 -0.02", "S 2.75 3.67 1.42", "S 0.92 2.67 -1.48", "Zr 4.60 -1.59 -0.02", "S -4.59 -2.65 1.45", "Zr -4.62 1.59 0.05", "S -2.71 0.54 1.42", "S -4.61 -0.52 -1.42", "Zr -0.93 -4.80 0.05", "Zr -2.76 -1.59 -0.02", "S -0.89 -2.62 1.42", "S -2.75 -3.73 -1.42"], "top_of_the_path": ["Bi -0.37 0.49 0.94", "Zr -1.00 2.11 -1.42", "S 1.71 0.21 2.73", "S -1.07 -0.37 -1.61", "Zr -2.87 4.89 -0.45", "S -0.95 3.62 0.63", "S -3.21 2.88 -2.08", "Zr 1.15 -1.97 1.17", "S 3.20 -3.01 1.99", "S 0.95 -3.45 -0.90", "Zr 3.00 1.40 0.99", "S 5.03 0.41 1.87", "S 2.43 -0.48 -0.54", "Zr 0.92 4.87 -0.57", "S 2.46 3.85 1.32", "S 0.98 3.04 -2.31", "Zr 4.69 -1.68 0.30", "S -4.63 -2.67 1.32", "Zr -4.68 1.60 -0.24", "S -2.96 0.53 1.40", "S -4.58 -0.58 -1.57", "Zr -0.94 -4.81 0.22", "Zr -2.76 -1.58 -0.09", "S -1.17 -2.78 1.75", "S -2.62 -3.74 -1.42"]}, "notes_on_the_results": {"doubts": ["The finer k-mesh moved r²SCAN+rVV10's binding energy from 0.68 to 0.51 eV, so it probably depends on the cell's size too. On that mesh the guest leaves a band partly filled, which at this coverage costs an energy that a lone atom wouldn't pay.", "The finer k-mesh moved r²SCAN+rVV10's barrier from 3.16 to 3.55 eV, so it probably depends on the cell's size too. On that mesh the guest leaves a band partly filled, which at this coverage costs an energy that a lone atom wouldn't pay."]}, "run_times": ["relaxation with r²SCAN+rVV10 in our DFT code (3 atoms): 7 s on 8 vCPUs (AMD EPYC).", "starting structures, relaxed by the learned potential PET-MAD-S 1.6 (48 atoms): 31 s on 4 vCPUs (AMD EPYC).", "r²SCAN+rVV10 relaxations in our DFT code, with searches for lower electronic states, 9 runs (48 to 49 atoms): 28 to 504 s each on 16 vCPUs (AMD EPYC, AMD EPYC 9755, Intel Xeon).", "a search for resting places and paths, by the learned potential PET-MAD-S 1.6 (49 atoms): 391 s on 8 vCPUs (Intel Xeon).", "r²SCAN+rVV10 climbing elastic band in our DFT code, with a search for lower electronic states at its top (49 atoms): 1,466 s on 16 vCPUs (Intel Xeon).", "single points in our DFT code, with searches for lower electronic states, by r²SCAN+rVV10, rev-vdW-DF2, RPBE, 5 runs (1 to 49 atoms): 45 to 877 s each on 16 vCPUs (AMD EPYC, AMD EPYC 9755, Intel Xeon).", "HSE06+rVV10 single point in our DFT code, started from r²SCAN+rVV10's, with searches for lower electronic states, 2 runs (49 atoms): 1,136 to 1,307 s each on 16 vCPUs (Intel Xeon).", "HSE06+rVV10 single point in our DFT code, started from r²SCAN+rVV10's, with searches for lower electronic states (49 atoms): 25 s on one H100.", "single points in our DFT code, with searches for lower electronic states, by r²SCAN+rVV10 (48 atoms): 35 s on 16 vCPUs (Intel Xeon).", "HSE06+rVV10 single point in our DFT code, started from r²SCAN+rVV10's, with searches for lower electronic states, 2 runs (1 to 48 atoms): 12 to 26 s each on one H200.", "r²SCAN+rVV10 relaxation of the solid metal in our DFT code (2 atoms): 10 s on 8 vCPUs (AMD EPYC)."]}